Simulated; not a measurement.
{"formula": "CaMgIrSn", "space_group": "Cmc2_1", "property": "optical response and colour of a metal", "method": {"name": "r²SCAN", "program": "dft", "known_error": "In our tests on 21 metals, its reflectance near 633 nm missed the measured one by 4 percentage points in the median, but by 19 to 28 in copper, TiN and AuAl₂, and in an earlier test by 38 in VN."}, "notes": ["The spectrum is that of independent particles, without local fields or spin–orbit coupling. The free electrons' damping isn't calculated, but taken as 0.1 eV. The transitions between bands are smeared by 0.1 eV, and their lifetimes, which would smooth peaks and dips, are left out.", "A reflectance is a flat surface's at normal incidence, and the colour is that of its mirror reflection in daylight. They and ε are means over polarisations. The film is free-standing and has that mean ε, and the sunlight is AM1.5G. The sphere is far smaller than the wavelength, and a value for a range is a mean over photon energy. The dip is the lowest clear local minimum from 390 to 750 nm, and its place is only rough.", "The lowest plasmon is taken as the first energy at which ε₁ rises through zero with an ε₂ under 2, or under 5 if that zero is sharp. The strongest peak of energy loss can lie far higher. Over 8 eV ε₁ often grazes zero, so the plasmon can be many eV wide, and another zero could have counted. Its energy hasn't been tested against measurement."], "structure": {"cell": {"a": 4.376, "b": 10.303, "c": 7.753}, "sites": [["Ca", "4a", 0, 0.0628, 0], ["Mg", "4a", 0, 0.3432, 0.187], ["Ir", "4a", 0, 0.2175, 0.4923], ["Sn", "4a", 0, 0.3475, 0.7974]], "relaxed_in": "r²SCAN", "starting_structure": "a guess, made by putting other elements into another crystal's structure, and relaxing or resizing it with learned potentials"}, "values": {"unscreened_plasma_energy_of_free_electrons_eV": 3.83, "least_unscreened_plasma_energy_over_polarisations_eV": 1.64, "polarisation_of_plasmon_and_onset": "along c", "lowest_plasmon_eV": 13.33, "interband_onset_eV": null, "reflectance_percent": {"450 nm": 42, "550 nm": 44, "633 nm": 52, "650 nm": 54}, "permittivity_at_633_nm": {"ε1": -2.8, "ε2": 11}, "dip_in_reflectance": {"wavelength_nm": 420, "reflectance_percent": 40}, "interband_ε2": {"0.5 eV": 34, "0.75 eV": 35, "1 eV": 35, "1.25 eV": 28, "1.5 eV": 20, "2 eV": 11, "3 eV": 10, "5 eV": 5.8}, "plasmonic_quality_−ε1/ε2_at_633_nm": 0.26, "colour_CIELAB": {"L*": 73, "a*": 4, "b*": 5, "C*": 6}, "sunlight_absorbed_by_an_opaque_piece_percent": 44, "daylight_through_a_10_nm_film_percent": 40, "width_of_hyperbolic_range_eV": 0.0, "absorption_of_a_small_sphere_in_water_um2_per_um3": {"400 to 700 nm": 22, "700 to 1350 nm": 5.8}, "mean_interband_ε2_from_800_to_2500_nm": 31}, "ground_state": {"method": "r²SCAN", "program": "dft", "energy_above_hull_meV_per_atom": 0, "magnetic_order": "none"}, "notes_on_the_results": {"notes": ["The free electrons' plasma energy is 3.83 eV (4.4 along a, 1.6 along b and 4.7 along c). The plasmon is given for light polarised along c, where the crystal conducts best. That polarisation's ε₁ first rises through zero at 2.57 eV, but with an ε₂ of 8.6 that is too damped to count as a plasmon. The lowest zero that is sharp, or has little loss, is the plasmon at 13.33 eV.", "For light polarised along c, the ε₂ of the transitions between bands is already over 1 at 0.3 eV, the lowest energy that is looked at, so no onset is given. A clear window, in which it stays under 1 just above the plasmon, is looked for only where the plasmon lies under 5 eV.", "At 633 nm, by axis, ε is −4.9 + 11i along a, 3.1 + 13i along b and −6.6 + 9.3i along c. Depending on the polarisation, it reflects 55% along a, 42% along b and 60% along c, a contrast of 18 points.", "The absorption of a small sphere of it in water has no strong, clear peak between 0.5 and 5 eV, but rises to 67 μm² per μm³ by 5 eV. The sphere's plasmon needs ε₁ near −3.5 and a small ε₂.", "From 1.17 eV to 3.34 eV, ε₁ is negative for one polarisation and positive for another, and that is the widest of several such stretches. But to count as hyperbolic it has to be larger in size than ε₂ in both, and no such range is 0.05 eV wide. Within that stretch it comes nearest at 2.68 eV, where ε is −3.8 + 8.7i along a, 5.2 + 10i along b and 0.61 + 8.8i along c."]}, "run_times": {"this_property": ["r²SCAN single point with independent-particle optics (8 atoms, 400 k-points, 70 empty bands, k·p interpolation between the k-points): 30 min on 4 vCPUs (AMD EPYC)."]}}